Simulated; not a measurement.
{"material": "amorphous SiO₂/largely crystalline HfO₂ with an oxide layer of 50% Mg and 50% Tm, at 3.6×10¹⁴ cations/cm²", "family": "thinner and thicker dipole layers between amorphous silica and largely crystalline hafnia", "design": {"dopant": "Mg", "codopant": "Tm", "share": 50, "cations": 4}, "added_cations_1e14_per_cm2": {"Mg": 1.81, "Tm": 1.81}, "method": "Learned potentials made this structure. NEP89 quenched the two films, and PET-MAD relaxed them, and then, with every mass set to 25 u, melted the middle of the stack at 5000 K, held it at 3200 K for 4.5 ps, cooled it to 1400 K in 9 ps and then to 100 K, and relaxed it. r²SCAN in our DFT code at 500 eV (PAW, Γ point, dipole correction) then relaxed it for up to 12 steps, towards 0.12 eV/Å. Atoms tagged 0 stayed where the potentials put them, and those tagged 2 moved as one body. The undoped stacks' and crystalline oxides' values were calculated beforehand in our DFT code, with the same PAW files. A threshold shift is the vacuum step of a blank, which is the same stack with a layer of HfO₂, less this stack's. The learned potential is poor for open 4f shells, so it melted Lu in place of Tm, and only the DFT relaxation tells the two apart. There Tm is trivalent, with its 4f electrons held in the core, so their levels are left out of the gap. The blank's layer has as many cations as this one. What HSE06 adds to the blank is taken from a blank with eight. No cell was tested for whether bonds still join the silica to the hafnia.", "check_against_measurements": "At this dose the method failed its check. With La, Al and Y, mean shifts from the blank were 0.165 V off, where predicting no shift gives 0.166, though the three came out in the measured order. From the stack with no layer, which wasn't the check's zero, they were 0.05 V off. The measured values were interpolated or scaled from other doses, and the other elements and quantities are unchecked at this one. Measured with Mg alone, in other stacks: −0.2 V (Ritzenthaler et al., ICICDT 2015) and −0.5 V (Sato et al., VLSI Symposium 2008), both at unknown doses. No measured shift was compared for Tm.", "limits": "There is no silicon channel, gate metal or fixed charge, and the layer was put at the interface by hand. The potentials have no explicit long-range electrostatics. PET-MAD's energies favour large dipoles more than r²SCAN's do, so it probably exaggerates differences between layers. The slab's free faces can set its gap. The melt's height is fixed by an assumed volume for each oxide, which the added thickness mostly repeats.", "note": "This is one small glass. Its step scatters from glass to glass by 0.6 to 1.2 V, depending on the layer, so only the mean of many is a prediction. A state's shares are as our DFT code divides it among the atoms, and another division would give other shares.", "caution": "Some of these results are doubtful; see the notes after them.", "zero_of_the_shifts": "The blank only adds HfO₂ to HfO₂, which should shift nothing, yet its vacuum step lies 0.21 ± 0.05 V from that of the stack with no layer, for an unknown cause. So the zero of these shifts is unsure by about that much, and those from the blank were mostly more negative than the measured ones.", "threshold_shift_of_all_cells_V": {"mean": -0.26, "standard_error": 0.084, "cells": 127, "mean_from_the_stack_with_no_layer": -0.047}, "r2SCAN": {"vacuum_step_hafnia_less_silica_eV": -0.139, "slab_gap_eV": 4.218, "highest_filled_state_shares": {"O": 0.95, "Si": 0.0, "Hf": 0.04, "Tm": 0.0, "Mg": 0.0}, "lowest_empty_state_shares": {"O": 0.67, "Si": 0.28, "Hf": 0.02, "Tm": 0.02, "Mg": 0.01}, "threshold_shift_V": -0.546, "largest_force_left_eV_per_angstrom": 0.113, "dopants": {"Mg": {"effective_coordination_number": 4.35, "oxygen_bond_angstrom": 2.013, "share_of_its_oxygens_on_Si": 0.33, "share_of_its_oxygens_on_Hf": 0.67}, "Tm": {"effective_coordination_number": 4.88, "oxygen_bond_angstrom": 2.207, "share_of_its_oxygens_on_Si": 0.44, "share_of_its_oxygens_on_Hf": 0.78}}, "Si_O_Si_bridges": 43, "oxygens_on_one_Si": 9, "O_O_bonds": 0}, "structure_from_the_learned_potentials": {"cell_angstrom": [10.5, 10.5, 28.0], "elements": "O O O Si O Si Si Si O O O O O O Si O Si Si O O O O O O Si O Si O O Si Si Si O Si O O O Si Si O O O O O O O O Si O O O Si O Si O O O O O O Si O Si O Si O Si O Si O Si O O O O O O O Hf O O O O O O Hf Hf Hf O Hf O Hf O O Hf O O O O O O O O O O Hf O O Hf O O O O Hf O Hf Hf O O O O Hf O Hf O O Hf O O O Hf Hf O O Hf Hf Hf Hf O Hf Hf O O Hf Tm O Mg O O O Mg O Tm", "tags": "101000111111111001111000110001010101111100111011101011100000001001110000112112112122122211111222121211211222112211112222212112211111212222212221111111111", "positions_angstrom": [[5.274, 9.41, 10.132], [4.009, 0.845, 5.98], [1.997, 10.455, 11.348], [4.506, 9.771, 6.094], [3.148, 3.468, 6.447], [2.521, 4.906, 7.043], [3.504, 5.102, 10.019], [9.062, 3.0, 9.528], [8.37, 1.787, 13.107], [10.301, 5.975, 10.066], [8.242, 4.342, 12.844], [1.117, 1.772, 12.978], [2.072, 4.833, 10.71], [8.897, 8.938, 12.965], [4.962, 2.452, 13.811], [4.399, 2.02, 8.34], [7.486, 9.611, 6.286], [4.291, 2.344, 9.942], [5.803, 1.283, 14.663], [3.656, 1.809, 13.02], [5.064, 9.985, 12.626], [7.993, 0.663, 6.145], [10.472, 0.589, 6.529], [8.596, 8.468, 5.872], [5.76, 10.451, 11.292], [6.511, 7.504, 11.726], [9.773, 7.464, 6.428], [3.448, 8.718, 5.383], [9.188, 4.302, 8.557], [2.404, 1.441, 12.032], [3.411, 1.947, 7.042], [8.444, 8.077, 14.313], [0.634, 7.739, 5.538], [9.458, 5.074, 13.622], [2.069, 1.305, 7.7], [2.81, 2.129, 10.602], [10.073, 4.226, 14.903], [8.584, 9.288, 11.424], [0.478, 4.792, 10.948], [7.865, 2.885, 10.628], [2.666, 6.396, 6.335], [0.243, 10.16, 8.925], [8.812, 8.195, 10.258], [4.584, 3.91, 10.247], [0.18, 5.106, 12.513], [9.349, 5.873, 6.355], [7.373, 10.318, 11.234], [0.762, 9.871, 10.474], [0.901, 8.257, 10.38], [8.902, 1.745, 8.423], [5.357, 1.384, 10.676], [9.834, 4.478, 7.068], [4.111, 6.422, 10.759], [7.634, 2.965, 12.265], [10.391, 3.318, 10.473], [1.863, 9.152, 7.224], [10.144, 7.732, 8.004], [6.03, 9.548, 5.513], [9.42, 3.087, 6.263], [0.948, 4.583, 7.217], [9.185, 1.55, 6.823], [3.348, 5.159, 8.401], [5.458, 7.299, 10.636], [7.209, 9.273, 7.849], [2.166, 7.961, 6.109], [4.489, 3.658, 14.772], [10.155, 7.502, 9.621], [8.816, 6.505, 14.026], [1.078, 0.036, 7.585], [4.611, 9.432, 7.692], [5.838, 8.989, 8.647], [5.655, 7.423, 9.035], [2.912, 0.75, 18.429], [3.561, 0.093, 15.38], [1.689, 4.282, 22.564], [0.801, 9.469, 17.071], [8.569, 6.337, 17.367], [4.128, 0.773, 22.614], [5.142, 9.557, 14.577], [9.928, 1.023, 15.202], [1.724, 2.536, 20.608], [5.889, 0.822, 18.986], [1.688, 0.782, 22.561], [6.941, 7.777, 22.565], [8.807, 9.209, 18.04], [5.566, 4.276, 21.091], [0.318, 4.279, 21.089], [8.234, 6.025, 22.189], [0.329, 0.919, 18.976], [7.008, 2.654, 18.406], [5.449, 2.522, 17.089], [10.078, 7.777, 17.192], [6.984, 8.628, 14.689], [4.131, 4.275, 22.615], [5.566, 0.774, 21.092], [9.379, 0.778, 22.617], [6.092, 7.759, 18.773], [1.726, 9.527, 20.607], [7.899, 0.939, 17.349], [9.382, 4.277, 22.614], [0.564, 5.981, 16.926], [0.19, 2.574, 17.066], [9.697, 2.53, 20.799], [5.714, 5.799, 16.927], [0.525, 4.319, 18.921], [8.232, 9.525, 22.19], [9.702, 9.53, 20.801], [4.449, 2.525, 20.801], [6.903, 9.662, 18.416], [2.754, 2.588, 16.514], [6.976, 6.028, 20.606], [9.7, 6.028, 20.795], [4.248, 7.925, 15.097], [1.975, 6.013, 18.422], [3.15, 7.795, 18.376], [9.636, 4.46, 17.284], [8.231, 2.527, 22.192], [4.451, 9.524, 20.799], [6.977, 9.522, 20.608], [6.94, 4.279, 22.562], [1.69, 7.776, 22.558], [4.267, 4.208, 16.748], [1.727, 6.024, 20.602], [9.96, 0.39, 17.262], [8.333, 4.221, 18.855], [4.451, 6.025, 20.798], [0.315, 0.781, 21.091], [7.941, 3.447, 16.57], [5.772, 4.244, 18.962], [3.053, 4.17, 18.511], [4.526, 7.464, 16.956], [1.771, 2.54, 18.458], [9.382, 7.775, 22.611], [0.582, 7.621, 18.99], [0.318, 7.776, 21.086], [5.569, 7.774, 21.092], [2.982, 6.024, 22.187], [2.981, 2.526, 22.19], [4.131, 7.774, 22.615], [7.004, 5.842, 18.511], [2.982, 9.524, 22.189], [6.974, 2.525, 20.609], [6.938, 0.776, 22.562], [4.235, 0.889, 16.997], [1.058, 2.58, 15.066], [5.459, 9.606, 16.921], [9.95, 0.631, 13.202], [3.184, 5.912, 16.684], [6.069, 2.965, 12.711], [9.92, 10.331, 11.313], [1.989, 9.41, 18.668], [9.506, 8.531, 15.422], [7.815, 1.842, 15.274]]}, "structure_after_r2SCAN": {"cell_angstrom": [10.5, 10.5, 28.0], "elements": "O O O Si O Si Si Si O O O O O O Si O Si Si O O O O O O Si O Si O O Si Si Si O Si O O O Si Si O O O O O O O O Si O O O Si O Si O O O O O O Si O Si O Si O Si O Si O Si O O O O O O O Hf O O O O O O Hf Hf Hf O Hf O Hf O O Hf O O O O O O O O O O Hf O O Hf O O O O Hf O Hf Hf O O O O Hf O Hf O O Hf O O O Hf Hf O O Hf Hf Hf Hf O Hf Hf O O Hf Tm O Mg O O O Mg O Tm", "tags": "101000111111111001111000110001010101111100111011101011100000001001110000112112112122122211111222121211211222112211112222212112211111212222212221111111111", "positions_angstrom": [[5.249, 9.412, 10.111], [4.009, 0.845, 5.98], [2.056, 10.4, 11.278], [4.506, 9.771, 6.094], [3.148, 3.468, 6.447], [2.521, 4.906, 7.043], [3.535, 5.075, 10.018], [9.072, 2.995, 9.511], [8.371, 1.727, 12.99], [10.422, 5.912, 9.989], [8.245, 4.294, 12.797], [1.136, 1.722, 12.872], [2.13, 4.749, 10.73], [8.831, 8.884, 12.923], [4.988, 2.374, 13.757], [4.399, 2.02, 8.34], [7.486, 9.611, 6.286], [4.342, 2.331, 9.934], [5.852, 1.211, 14.565], [3.687, 1.727, 12.964], [5.164, 9.966, 12.58], [7.993, 0.663, 6.145], [10.472, 0.589, 6.529], [8.596, 8.468, 5.872], [5.824, 10.438, 11.24], [6.537, 7.493, 11.693], [9.773, 7.464, 6.428], [3.448, 8.718, 5.383], [9.188, 4.302, 8.557], [2.443, 1.379, 11.969], [3.411, 1.947, 7.042], [8.451, 7.999, 14.265], [0.634, 7.739, 5.538], [9.473, 5.007, 13.563], [2.069, 1.305, 7.7], [2.86, 2.096, 10.563], [10.069, 4.119, 14.812], [8.601, 9.205, 11.375], [0.532, 4.73, 10.916], [7.854, 2.908, 10.573], [2.666, 6.396, 6.335], [0.243, 10.16, 8.925], [8.862, 8.072, 10.26], [4.636, 3.9, 10.219], [0.191, 5.062, 12.461], [9.349, 5.873, 6.355], [7.427, 10.256, 11.075], [0.806, 9.816, 10.441], [0.969, 8.211, 10.315], [8.902, 1.745, 8.423], [5.434, 1.376, 10.627], [9.834, 4.478, 7.068], [4.121, 6.407, 10.745], [7.628, 2.931, 12.203], [10.422, 3.271, 10.43], [1.863, 9.152, 7.224], [10.144, 7.732, 8.004], [6.03, 9.548, 5.513], [9.42, 3.087, 6.263], [0.948, 4.583, 7.217], [9.185, 1.55, 6.823], [3.348, 5.159, 8.401], [5.456, 7.296, 10.631], [7.209, 9.273, 7.849], [2.166, 7.961, 6.109], [4.498, 3.569, 14.711], [10.214, 7.44, 9.602], [8.85, 6.437, 13.974], [1.078, 0.036, 7.585], [4.611, 9.432, 7.692], [5.838, 8.989, 8.647], [5.655, 7.423, 9.035], [2.934, 0.64, 18.338], [3.594, 0.01, 15.292], [1.712, 4.176, 22.423], [0.851, 9.375, 16.95], [8.622, 6.247, 17.266], [4.151, 0.666, 22.473], [5.168, 9.47, 14.52], [9.971, 0.958, 15.082], [1.748, 2.429, 20.466], [5.916, 0.712, 18.84], [1.711, 0.675, 22.419], [6.964, 7.67, 22.424], [8.844, 9.108, 17.909], [5.589, 4.17, 20.95], [0.341, 4.172, 20.947], [8.257, 5.919, 22.047], [0.338, 0.833, 18.834], [7.044, 2.545, 18.292], [5.508, 2.398, 16.955], [10.128, 7.673, 17.066], [6.992, 8.496, 14.689], [4.154, 4.168, 22.474], [5.589, 0.668, 20.951], [9.402, 0.671, 22.475], [6.13, 7.649, 18.62], [1.75, 9.42, 20.465], [7.934, 0.846, 17.216], [9.405, 4.17, 22.473], [0.615, 5.878, 16.79], [0.216, 2.488, 16.937], [9.72, 2.423, 20.657], [5.772, 5.698, 16.77], [0.555, 4.219, 18.793], [8.255, 9.418, 22.049], [9.725, 9.424, 20.66], [4.472, 2.418, 20.66], [6.94, 9.549, 18.278], [2.796, 2.48, 16.442], [6.999, 5.921, 20.464], [9.723, 5.921, 20.654], [4.255, 7.834, 14.955], [2.019, 5.91, 18.293], [3.193, 7.685, 18.237], [9.674, 4.372, 17.192], [8.254, 2.42, 22.05], [4.474, 9.417, 20.657], [7.0, 9.415, 20.466], [6.964, 4.172, 22.42], [1.713, 7.669, 22.417], [4.341, 4.104, 16.71], [1.75, 5.917, 20.461], [9.996, 0.274, 17.124], [8.364, 4.117, 18.762], [4.474, 5.918, 20.657], [0.338, 0.674, 20.95], [7.952, 3.409, 16.483], [5.782, 4.139, 18.791], [3.08, 4.067, 18.414], [4.559, 7.342, 16.805], [1.788, 2.433, 18.34], [9.405, 7.668, 22.47], [0.62, 7.518, 18.849], [0.341, 7.67, 20.945], [5.592, 7.668, 20.95], [3.005, 5.918, 22.046], [3.004, 2.42, 22.048], [4.154, 7.668, 22.474], [7.04, 5.74, 18.367], [3.005, 9.417, 22.048], [6.997, 2.419, 20.467], [6.961, 0.669, 22.42], [4.265, 0.789, 16.92], [1.116, 2.509, 14.968], [5.486, 9.499, 16.793], [9.963, 0.591, 13.119], [3.235, 5.789, 16.566], [6.069, 2.936, 12.652], [9.969, 10.214, 11.304], [2.035, 9.289, 18.543], [9.542, 8.491, 15.323], [7.856, 1.807, 15.184]]}, "notes_on_the_results": {"known_limit": "Where our DFT code holds a lanthanide's 4f shell in the core, it uses pslibrary's PAW files with an added f projector. That projector was set by agreement with VASP, so a repeat in VASP isn't wholly independent. "}, "run_times": ["melt and quench of 2 cells with the learned potential PET-MAD, 64 runs (153 atoms): 1,889 to 3,567 s each on 4 vCPUs (AMD EPYC, Intel Xeon).", "r²SCAN relaxation in our DFT code, 128 runs (153 atoms): 100 to 646 s each on 16 vCPUs (AMD EPYC, Intel Xeon).", "HSE06 single point in our DFT code, 4 runs (153 atoms): 414 to 759 s each on 16 vCPUs (AMD EPYC)."]}